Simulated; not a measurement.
{"formula": "Co2VAl", "space_group": "Fm-3m", "property": "vacancy", "of": {"defect": "V vacancy", "ends_as": "Co on V's site beside a vacancy of Co", "charge": 0}, "method": {"name": "r²SCAN supercell, relaxed in a fixed cell", "program": "dft", "known_error": "In 25 pure metals the vacancy's energy was 0.3 eV from the measured one on average and up to 1.1 eV off; no alloy or metallic compound was checked, and of magnetic compounds only two oxides, whose O vacancies were 0.3 and 0.9 eV too high."}, "notes": ["It is in a ferromagnetic supercell of 64 atoms that repeats every 9.9 Å.", "In the compound the chemical potential of V is at most its element's, and wherever it is lower, the vacancy costs less by as much.", "The remaining notes are on the crystal's structure and ground state.", "r²SCAN can give a metal moments that are too large, or that the real one lacks, and can choose the wrong order."], "structure": {"cell": {"a": 5.72}, "sites": [["Co", "8c", 0.25, 0.25, 0.25], ["V", "4a", 0, 0, 0], ["Al", "4b", 0.5, 0.5, 0.5]], "relaxed_in": "r²SCAN", "starting_structure": "a calculated one from the Materials Project"}, "values": {"formation_energy_with_its_atom_put_in_its_element_eV": 3.1, "the_same_with_no_atom_moved_eV": 3.79, "element_as": "bcc V (space group Im-3m)", "change_of_net_moment_muB": -2.7}, "ground_state": {"method": "r²SCAN", "program": "dft", "energy_above_hull_meV_per_atom": 0, "magnetic_order": "ferromagnetic"}, "notes_on_the_results": {"notes": ["Relaxing moves the nearest atoms: 8 Co by between 2.38 Å inwards and 0.08 Å outwards; 6 Al by 0.06 Å inwards on average. One Co atom moves into the empty site and leaves its own, so the defect is an antisite beside a vacancy of Co. The distances that shorten by 0.4 Å or more, to under 3.6 Å, are 3 Co–Co from 4.04 to 2.52 Å, 1 Co–Co from 4.95 to 2.64 Å and 3 Al–Co from 4.74 to 2.89 Å.", "A learned potential (PET-OMat) gave DFT its first guess. It also pushed the atoms around this vacancy to look for other minima, and the lowest that it reached in that way led DFT to the form that counts. Such a search can miss a still lower one. Also relaxed: the same site from its first guess, 0.30 eV higher (its largest move is Co's 0.08 Å). That comparison is only on the relaxation's coarser k-points."]}, "run_times": {"this_property": ["The learned potential PET-OMat, relaxations of a supercell with a vacancy (63 atoms, 1 defect position): 24 s on 16 vCPUs (Intel Xeon).", "r²SCAN relaxation in a fixed cell, 3 runs (3×3×3 k-mesh, spin-polarised): from 43 s (63 atoms, 6 steps) to 2.1 min (63 atoms, 5 steps) on 16 vCPUs, summing to 3.9 min.", "r²SCAN single point, 2 runs (4 atoms, spin-polarised): 3 s (432 k-points) and 16 s (3,456 k-points) on 4 vCPUs (Intel Xeon).", "r²SCAN single point, 2 runs (63 atoms, spin-polarised): 36 s (3×3×3 k-mesh) and 10 min (6×6×6 k-mesh) on 16 vCPUs.", "Together these used 4.0 vCPU-hours.", "Its runs, timed or not, include those on the perfect crystal, but not any shared ones behind its element's energy."]}}